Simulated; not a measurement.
{"material": "CuSe₂ on GaN(10-10)", "family": "contacts to nitride semiconductors", "design": {"semiconductor": "GaN", "face": "(10-10)", "contact": "CuSe2"}, "name": "CuSe₂ on GaN(10-10)", "semiconductor": "GaN", "semiconductor_face": "(10-10)", "contact": "CuSe2", "contact_structure": "relaxed from COD 4105298", "contact_space_group": "Pnnm", "spin": "none, so any magnetic order is left out", "terminating_element": null, "segregated_element": null, "method": "Periodic cells of alternating semiconductor and contact, each with two interfaces and its own orientation of the contact, which takes the strain. The learned potential PET-MAD chose each cell's endings and arrangement. Our DFT code then relaxed all but the semiconductor's middle in r²SCAN (PAW, 480 eV). A barrier joins r²SCAN's Fermi level to the bulk's HSE06 band edges through the electrostatic potential in that middle, with spin–orbit coupling in the valence edge. It and the interface energy are means of the cell's two interfaces. The interface energy is against the bulk semiconductor and the strained contact, whose strain energy is the learned potential's, at the chemical potentials given, which are in the middle of any range that is left free, and against the pure element for any added atoms. That with no reservoir has each cell at the potentials that favour it least, of those that the two crystals allow. A relaxation has settled once its forces are under 0.12 eV/Å and the next step promises under 0.03 eV, or once they are under 0.35 eV/Å and two steps have gained under 0.03 eV.", "check_against_measurements": {"summary": "This method failed its comparison with measurements on such contacts. Against published electron barriers of 13 contacts on GaN and AlN, it was 1.16 eV off (root mean square), though studies of n-type and p-type layers differ by more than that among themselves. Within one study, the difference between two contacts was 1.00 eV off, which is worse than the 0.42 eV of predicting none. AlGaN₂, BN, most compounds and interface energies are unchecked. That comparison came before the search was made to favour stoichiometric faces, and a rerun of most of its cases was still worse than predicting none. The calculated gaps of GaN and AlN are 3.15 and 5.61 eV, against a measured 3.43 (Liu et al., MRS Proceedings) and 6.02 (Physical Review B 82, 075208, 2010). So these values are this method's, and aren't known to be a real contact's.", "properties": {}}, "notes": ["every interface is clean and at 0 K; the search lets the outer 3 to 4 Å of each crystal mix, which for a reactive metal can take up most or all of the contact, as that may be only 11 Å thick", "the search is short and can miss the lowest arrangement, and the barriers have no image lowering or band bending", "the k-mesh is shifted to leave out the zone's centre, so states at a band's very edge aren't sampled; a negative barrier means that the Fermi level lies in the band, and its size is rough", "VASP supplied the band edges' small steps from the k-mesh to the true extrema, and the spin–orbit shift", "in choosing the cells, any more or less N than a stoichiometric face has was priced at whichever end of the semiconductor's range of chemical potentials favours it least"], "electron_barrier_eV": 1.56, "hole_barrier_eV": 1.6, "hse06_band_gap_eV": 3.15, "interface_energy_J_per_m2": 1.09, "interface_energy_with_no_reservoir_J_per_m2": 1.23, "values_are": "means over the cells", "cells_without_a_result": 0, "barrier_standard_error_eV": 0.19, "barrier_standard_error_is": "from the 0.27 eV by which such a contact's cells usually scatter", "chemical_potentials_against_the_elements_eV": {"Ga": -0.65, "N": -0.65, "Cu": -0.2, "Se": -0.1}, "cells": [{"contact_face": "(001)", "contact_strains_percent": [3.4, 3.0], "area_angstrom2": 33.1, "formula": "Cu10Ga32N32Se14", "electron_barrier_eV": 1.47, "hole_barrier_eV": 1.68, "interface_energy_J_per_m2": 1.04, "k_mesh": [6, 4, 1], "largest_force_eV_per_angstrom": 0.033, "relaxation_settled": true, "thickest_mixed_layer_angstrom": 0.0, "contact_atoms": 24, "contact_atoms_over_3.6_angstrom_from_the_semiconductors": 16, "structure_from_the_learned_potential": {"lattice_angstrom": [[0.0, 5.194, 0.0], [-6.377, 0.0, 0.0], [-1.698, 0.017, 37.136]], "species": ["Cu", "Se", "Se", "Se", "Cu", "Cu", "N", "N", "Ga", "Ga", "Ga", "N", "Ga", "N", "Ga", "N", "N", "Ga", "N", "N", "Ga", "Ga", "Ga", "N", "Ga", "N", "Ga", "N", "Ga", "N", "Ga", "N", "Ga", "N", "Ga", "N", "Ga", "N", "Ga", "N", "Ga", "N", "Ga", "N", "Ga", "N", "Ga", "N", "Ga", "N", "Ga", "N", "Ga", "N", "Ga", "Ga", "N", "N", "Ga", "N", "N", "Ga", "N", "Ga", "N", "Ga", "Ga", "Ga", "N", "N", "Cu", "Cu", "Se", "Se", "Se", "Cu", "Se", "Se", "Cu", "Cu", "Se", "Se", "Se", "Se", "Cu", "Cu", "Se", "Se"], "cartesian_positions_angstrom": [[-1.293, 4.366, -14.292], [-3.366, 3.264, -13.957], [-1.071, 0.646, -12.398], [-5.041, 0.642, -12.379], [-1.953, 2.897, -12.046], [-4.492, 3.01, -11.946], [-1.61, 3.226, -10.132], [-4.792, 3.251, -10.062], [-1.566, 5.128, -10.028], [-4.794, 5.162, -10.008], [-0.017, 2.595, -9.238], [-3.171, 0.643, -9.217], [-3.187, 2.602, -9.213], [-0.004, 0.645, -9.153], [-3.183, 5.184, -7.341], [-0.008, 3.23, -7.365], [-3.186, 3.231, -7.355], [-6.378, 5.182, -7.318], [-4.776, 0.639, -6.437], [-1.598, 0.639, -6.43], [-4.787, 2.599, -6.446], [-1.593, 2.598, -6.438], [-4.78, -0.001, -4.594], [-4.784, 3.237, -4.602], [-1.595, -0.001, -4.59], [-1.594, 3.237, -4.598], [0.0, 2.599, -3.682], [0.0, 0.642, -3.682], [-3.188, 2.599, -3.682], [-3.188, 0.642, -3.682], [-3.188, 0.002, -1.841], [-3.188, 3.239, -1.841], [0.0, 0.002, -1.841], [0.0, 3.239, -1.841], [-4.783, 2.599, -0.92], [-4.783, 0.642, -0.92], [-1.594, 2.599, -0.92], [-1.594, 0.642, -0.92], [-1.594, 0.002, 0.92], [-1.594, 3.239, 0.92], [-4.783, 0.002, 0.92], [-4.783, 3.239, 0.92], [-3.188, 2.599, 1.841], [-3.188, 0.642, 1.841], [0.0, 2.599, 1.841], [0.0, 0.642, 1.841], [0.0, 0.002, 3.682], [0.0, 3.239, 3.682], [-3.188, 0.002, 3.682], [-3.188, 3.239, 3.682], [-1.596, 2.599, 4.594], [-1.594, 0.642, 4.602], [-4.781, 2.598, 4.591], [-4.783, 0.642, 4.597], [-4.784, 5.202, 6.438], [-1.59, 5.203, 6.446], [-4.779, 3.244, 6.43], [-1.601, 3.243, 6.436], [0.001, 2.594, 7.319], [-3.191, 0.644, 7.355], [-6.37, 0.643, 7.364], [-3.193, 2.598, 7.342], [-6.373, 3.257, 9.152], [-3.189, 5.213, 9.214], [-3.205, 3.255, 9.216], [-6.358, 5.206, 9.238], [-1.582, 2.582, 10.009], [-4.809, 2.549, 10.029], [-1.585, 0.669, 10.064], [-4.767, 0.645, 10.132], [-1.886, 0.429, 11.946], [-4.428, 0.318, 12.048], [-5.306, 3.258, 12.394], [-1.336, 3.258, 12.38], [-3.013, 0.679, 13.953], [-5.08, 1.787, 14.295], [-6.356, 0.25, 15.703], [-4.872, 3.576, 15.93], [-2.542, 4.575, 15.941], [-5.667, 1.961, 17.664], [-1.714, 2.958, 17.576], [-3.192, 1.1, 17.664], [-6.359, 0.36, 19.562], [-4.883, 3.697, 19.472], [-2.411, 4.567, 19.47], [-5.532, 1.974, 21.196], [-1.72, 2.851, 21.431], [-3.204, 0.983, 21.206]]}, "structure_relaxed_in_r2scan": {"lattice_angstrom": [[0.0, 5.194, 0.0], [-6.377, 0.0, 0.0], [-1.687, 0.022, 37.201]], "species": ["Cu", "Se", "Se", "Se", "Cu", "Cu", "N", "N", "Ga", "Ga", "Ga", "N", "Ga", "N", "Ga", "N", "N", "Ga", "N", "N", "Ga", "Ga", "Ga", "N", "Ga", "N", "Ga", "N", "Ga", "N", "Ga", "N", "Ga", "N", "Ga", "N", "Ga", "N", "Ga", "N", "Ga", "N", "Ga", "N", "Ga", "N", "Ga", "N", "Ga", "N", "Ga", "N", "Ga", "N", "Ga", "Ga", "N", "N", "Ga", "N", "N", "Ga", "N", "Ga", "N", "Ga", "Ga", "Ga", "N", "N", "Cu", "Cu", "Se", "Se", "Se", "Cu", "Se", "Se", "Cu", "Cu", "Se", "Se", "Se", "Se", "Cu", "Cu", "Se", "Se"], "cartesian_positions_angstrom": [[-1.282, 4.373, -14.317], [-3.337, 3.242, -13.934], [-1.066, 0.64, -12.402], [-5.063, 0.66, -12.376], [-1.943, 2.907, -12.034], [-4.496, 3.051, -11.948], [-1.608, 3.234, -10.12], [-4.791, 3.262, -10.051], [-1.566, 5.134, -10.03], [-4.795, 5.168, -10.004], [-0.017, 2.599, -9.237], [-3.171, 0.649, -9.213], [-3.188, 2.604, -9.218], [-0.005, 0.651, -9.15], [-3.183, 5.185, -7.345], [-0.008, 3.234, -7.361], [-3.187, 3.234, -7.353], [-6.379, 5.184, -7.32], [-4.776, 0.641, -6.436], [-1.599, 0.641, -6.428], [-4.787, 2.6, -6.448], [-1.594, 2.598, -6.44], [-4.78, -0.001, -4.596], [-4.784, 3.237, -4.601], [-1.596, -0.002, -4.592], [-1.594, 3.238, -4.596], [0.0, 2.599, -3.682], [0.0, 0.642, -3.682], [-3.188, 2.599, -3.682], [-3.188, 0.642, -3.682], [-3.188, 0.002, -1.841], [-3.188, 3.239, -1.841], [0.0, 0.002, -1.841], [0.0, 3.239, -1.841], [-4.783, 2.599, -0.92], [-4.783, 0.642, -0.92], [-1.594, 2.599, -0.92], [-1.594, 0.642, -0.92], [-1.594, 0.002, 0.92], [-1.594, 3.239, 0.92], [-4.783, 0.002, 0.92], [-4.783, 3.239, 0.92], [-3.188, 2.599, 1.841], [-3.188, 0.642, 1.841], [0.0, 2.599, 1.841], [0.0, 0.642, 1.841], [0.0, 0.002, 3.682], [0.0, 3.239, 3.682], [-3.188, 0.002, 3.682], [-3.188, 3.239, 3.682], [-1.596, 2.597, 4.595], [-1.593, 0.642, 4.599], [-4.781, 2.596, 4.591], [-4.783, 0.642, 4.594], [-4.782, 5.199, 6.438], [-1.589, 5.2, 6.447], [-4.777, 3.242, 6.426], [-1.601, 3.242, 6.434], [0.002, 2.592, 7.318], [-3.189, 0.642, 7.35], [-6.368, 0.642, 7.358], [-3.193, 2.593, 7.343], [-6.371, 3.256, 9.146], [-3.188, 5.209, 9.215], [-3.204, 3.253, 9.209], [-6.359, 5.203, 9.234], [-1.58, 2.58, 10.001], [-4.81, 2.546, 10.025], [-1.584, 0.674, 10.046], [-4.767, 0.646, 10.115], [-1.878, 0.464, 11.942], [-4.432, 0.324, 12.029], [-5.308, 3.252, 12.393], [-1.31, 3.27, 12.372], [-3.037, 0.666, 13.925], [-5.096, 1.791, 14.302], [-6.345, 0.248, 15.741], [-4.854, 3.554, 15.949], [-2.521, 4.568, 15.899], [-5.662, 1.947, 17.689], [-1.722, 2.974, 17.581], [-3.159, 1.087, 17.678], [-6.342, 0.38, 19.596], [-4.905, 3.687, 19.5], [-2.405, 4.549, 19.487], [-5.544, 1.981, 21.279], [-1.722, 2.851, 21.436], [-3.211, 0.962, 21.233]]}}, {"contact_face": "(100)", "contact_strains_percent": [0.1, -5.5], "area_angstrom2": 66.2, "formula": "Cu21Ga65N64Se36", "electron_barrier_eV": 1.64, "hole_barrier_eV": 1.51, "interface_energy_J_per_m2": 1.13, "rough_electron_barriers_at_the_semiconductors_upper_and_lower_faces_from_the_field_in_its_middle_eV": [1.69, 1.59], "k_mesh": [4, 4, 1], "largest_force_eV_per_angstrom": 0.086, "relaxation_settled": true, "thickest_mixed_layer_angstrom": 0.0, "contact_atoms": 57, "contact_atoms_over_3.6_angstrom_from_the_semiconductors": 41, "structure_from_the_learned_potential": {"lattice_angstrom": [[3.188, 5.194, 0.0], [-9.565, 5.194, 0.0], [-2.902, 3.032, 39.425]], "species": ["Cu", "Cu", "Cu", "Se", "Se", "Se", "Se", "Se", "Cu", "Cu", "Cu", "Se", "Ga", "N", "N", "N", "Ga", "Ga", "N", "Ga", "N", "Ga", "Ga", "N", "N", "N", "Ga", "Ga", "N", "Ga", "N", "Ga", "Ga", "Ga", "N", "N", "N", "Ga", "N", "N", "N", "Ga", "Ga", "Ga", "Ga", "N", "Ga", "N", "Ga", "N", "Ga", "N", "Ga", "N", "Ga", "N", "Ga", "N", "Ga", "N", "Ga", "N", "Ga", "N", "Ga", "N", "Ga", "N", "Ga", "N", "Ga", "N", "Ga", "N", "Ga", "N", "Ga", "N", "Ga", "N", "Ga", "N", "Ga", "N", "Ga", "N", "Ga", "N", "Ga", "N", "Ga", "N", "Ga", "N", "Ga", "N", "Ga", "N", "Ga", "N", "Ga", "N", "Ga", "N", "Ga", "N", "Ga", "N", "Ga", "Ga", "Ga", "Ga", "N", "N", "N", "N", "N", "N", "Ga", "Ga", "N", "Ga", "Ga", "N", "Ga", "Ga", "N", "N", "Ga", "N", "N", "Ga", "N", "Ga", "Ga", "N", "N", "Ga", "Ga", "N", "Cu", "Ga", "Cu", "Se", "Se", "Se", "Se", "Se", "Cu", "Se", "Cu", "Cu", "Cu", "Se", "Se", "Se", "Se", "Se", "Se", "Cu", "Cu", "Cu", "Se", "Se", "Se", "Se", "Se", "Se", "Cu", "Cu", "Cu", "Se", "Se", "Se", "Se", "Se", "Se", "Cu", "Cu", "Cu", "Se", "Se", "Se", "Se", "Se", "Se"], "cartesian_positions_angstrom": [[-7.851, 6.213, -14.742], [-5.035, 4.294, -14.67], [-1.776, 2.616, -14.629], [-6.339, 7.983, -13.651], [-0.667, 4.156, -13.185], [-4.421, 5.362, -12.588], [-8.43, 6.024, -12.34], [1.952, 5.782, -12.352], [1.372, 3.275, -12.12], [-2.232, 2.784, -11.959], [-4.775, 7.549, -11.874], [-1.439, 7.271, -11.655], [-4.78, 5.087, -10.206], [-4.786, 8.416, -10.152], [-1.624, 3.332, -10.12], [1.585, 3.285, -10.096], [-7.988, 5.122, -10.043], [-1.577, 5.255, -10.077], [-4.784, 3.118, -10.021], [1.622, 5.176, -9.947], [-6.358, 5.793, -9.273], [-6.393, 7.77, -9.277], [-0.009, 2.645, -9.256], [-3.241, 5.792, -9.209], [0.03, 0.679, -9.152], [0.031, 5.862, -9.137], [-3.267, 7.739, -9.184], [-3.12, 2.617, -9.126], [-6.378, 8.414, -7.393], [-6.365, 5.187, -7.376], [-0.011, 3.232, -7.363], [-6.368, 10.376, -7.323], [-3.197, 5.188, -7.346], [-0.001, 5.179, -7.311], [-3.194, 8.424, -7.361], [-3.186, 3.243, -7.306], [-7.954, 5.828, -6.446], [-7.97, 7.789, -6.459], [-4.79, 5.836, -6.445], [-1.604, 5.837, -6.434], [1.601, 5.829, -6.42], [-4.796, 7.794, -6.444], [-1.581, 2.593, -6.419], [-1.603, 7.79, -6.429], [-1.597, 5.194, -4.592], [-1.592, 3.241, -4.589], [1.596, 5.186, -4.586], [1.595, 3.23, -4.609], [-4.785, 5.196, -4.598], [-4.786, 3.24, -4.596], [-7.966, 5.195, -4.598], [-4.784, 8.432, -4.604], [-3.188, 2.599, -3.682], [0.0, 5.836, -3.682], [0.0, 2.599, -3.682], [0.0, 0.642, -3.682], [-3.188, 7.792, -3.682], [-3.188, 5.836, -3.682], [-6.377, 7.792, -3.682], [-6.377, 5.836, -3.682], [0.0, 5.196, -1.841], [0.0, 3.239, -1.841], [0.0, 0.002, -1.841], [-6.377, 8.433, -1.841], [-3.188, 5.196, -1.841], [-3.188, 3.239, -1.841], [-6.377, 5.196, -1.841], [-3.188, 8.433, -1.841], [-1.594, 2.599, -0.92], [1.594, 5.836, -0.92], [1.594, 2.599, -0.92], [-7.971, 5.836, -0.92], [-4.783, 2.599, -0.92], [-1.594, 5.836, -0.92], [-4.783, 7.792, -0.92], [-4.783, 5.836, -0.92], [1.594, 5.196, 0.92], [1.594, 3.239, 0.92], [-7.971, 5.196, 0.92], [-4.783, 8.433, 0.92], [-1.594, 5.196, 0.92], [-1.594, 3.239, 0.92], [-4.783, 5.196, 0.92], [-4.783, 3.239, 0.92], [0.0, 2.599, 1.841], [0.0, 0.642, 1.841], [-6.377, 7.792, 1.841], [-6.377, 5.836, 1.841], [-3.188, 2.599, 1.841], [0.0, 5.836, 1.841], [-3.188, 7.792, 1.841], [-3.188, 5.836, 1.841], [0.0, 0.002, 3.682], [-6.377, 8.433, 3.682], [-6.377, 5.196, 3.682], [-3.188, 8.433, 3.682], [0.0, 5.196, 3.682], [0.0, 3.239, 3.682], [-3.188, 5.196, 3.682], [-3.188, 3.239, 3.682], [1.592, 2.601, 4.597], [-7.978, 5.84, 4.592], [-4.782, 7.791, 4.589], [-4.784, 5.837, 4.585], [-1.592, 2.597, 4.6], [1.591, 5.835, 4.611], [-4.779, 2.598, 4.595], [-1.586, 5.836, 4.594], [-4.791, 5.204, 6.424], [-1.573, 5.197, 6.432], [-7.988, 5.201, 6.43], [1.587, 5.206, 6.459], [-4.784, 8.436, 6.427], [-4.764, 3.242, 6.439], [1.586, 3.25, 6.442], [-1.584, 3.238, 6.451], [-3.171, 5.839, 7.285], [-6.4, 5.835, 7.315], [-6.377, 7.782, 7.319], [-3.178, 7.79, 7.322], [-0.009, 0.657, 7.372], [-3.177, 2.586, 7.355], [0.005, 2.609, 7.366], [-0.002, 5.825, 7.414], [-3.222, 5.211, 9.119], [-6.368, 5.193, 9.187], [-6.376, 8.455, 9.167], [-3.179, 8.446, 9.169], [-6.392, 10.402, 9.222], [-3.152, 3.252, 9.218], [0.025, 3.263, 9.264], [-0.008, 5.224, 9.305], [-4.782, 5.851, 9.91], [-4.77, 7.703, 9.957], [-7.921, 7.72, 10.022], [-7.965, 5.808, 10.081], [-1.678, 5.874, 10.087], [-1.586, 7.84, 10.065], [-1.576, 2.588, 10.108], [1.592, 5.88, 10.181], [-8.121, 5.532, 11.969], [-2.178, 5.684, 11.96], [2.033, 5.386, 11.993], [-4.852, 8.221, 12.414], [-7.345, 8.203, 12.468], [-4.81, 2.79, 12.517], [-1.102, 3.633, 12.572], [-4.538, 5.708, 12.905], [-2.687, 2.34, 13.748], [0.196, 0.752, 13.88], [-7.708, 7.58, 14.986], [-1.286, 4.187, 15.047], [-4.25, 6.009, 15.188], [-3.148, 7.991, 15.718], [-6.47, 9.526, 15.623], [-0.092, 6.187, 15.528], [-6.403, 6.027, 16.317], [-0.101, 2.607, 16.429], [-3.231, 4.3, 16.451], [-4.482, 9.247, 17.299], [1.757, 5.787, 17.184], [-1.346, 7.496, 17.28], [-5.771, 7.296, 18.221], [0.63, 3.847, 18.27], [-2.527, 5.543, 18.339], [-5.743, 3.816, 19.013], [-8.944, 5.515, 18.874], [-2.596, 2.066, 18.939], [-4.506, 5.816, 19.912], [-7.663, 7.499, 19.817], [-1.32, 4.08, 19.893], [-3.282, 7.807, 20.872], [-6.388, 9.488, 20.763], [-0.049, 6.073, 20.851], [-6.456, 6.048, 21.502], [-0.042, 2.576, 21.386], [-3.256, 4.292, 21.526], [-4.497, 9.303, 22.538], [2.004, 5.819, 22.424], [-1.35, 7.577, 22.543], [-5.853, 7.275, 23.41], [0.71, 3.786, 23.254], [-2.622, 5.546, 23.41], [-5.885, 3.69, 24.186], [-9.03, 5.365, 24.141], [-2.476, 2.102, 23.983]]}, "structure_relaxed_in_r2scan": {"lattice_angstrom": [[3.188, 5.194, 0.0], [-9.565, 5.194, 0.0], [-2.935, 2.982, 39.474]], "species": ["Cu", "Cu", "Cu", "Se", "Se", "Se", "Se", "Se", "Cu", "Cu", "Cu", "Se", "Ga", "N", "N", "N", "Ga", "Ga", "N", "Ga", "N", "Ga", "Ga", "N", "N", "N", "Ga", "Ga", "N", "Ga", "N", "Ga", "Ga", "Ga", "N", "N", "N", "Ga", "N", "N", "N", "Ga", "Ga", "Ga", "Ga", "N", "Ga", "N", "Ga", "N", "Ga", "N", "Ga", "N", "Ga", "N", "Ga", "N", "Ga", "N", "Ga", "N", "Ga", "N", "Ga", "N", "Ga", "N", "Ga", "N", "Ga", "N", "Ga", "N", "Ga", "N", "Ga", "N", "Ga", "N", "Ga", "N", "Ga", "N", "Ga", "N", "Ga", "N", "Ga", "N", "Ga", "N", "Ga", "N", "Ga", "N", "Ga", "N", "Ga", "N", "Ga", "N", "Ga", "N", "Ga", "N", "Ga", "N", "Ga", "Ga", "Ga", "Ga", "N", "N", "N", "N", "N", "N", "Ga", "Ga", "N", "Ga", "Ga", "N", "Ga", "Ga", "N", "N", "Ga", "N", "N", "Ga", "N", "Ga", "Ga", "N", "N", "Ga", "Ga", "N", "Cu", "Ga", "Cu", "Se", "Se", "Se", "Se", "Se", "Cu", "Se", "Cu", "Cu", "Cu", "Se", "Se", "Se", "Se", "Se", "Se", "Cu", "Cu", "Cu", "Se", "Se", "Se", "Se", "Se", "Se", "Cu", "Cu", "Cu", "Se", "Se", "Se", "Se", "Se", "Se", "Cu", "Cu", "Cu", "Se", "Se", "Se", "Se", "Se", "Se"], "cartesian_positions_angstrom": [[-7.841, 6.253, -14.784], [-5.046, 4.351, -14.698], [-1.772, 2.683, -14.666], [-6.325, 7.997, -13.701], [-0.694, 4.152, -13.168], [-4.512, 5.414, -12.566], [-8.377, 5.979, -12.348], [1.967, 5.738, -12.354], [1.445, 3.239, -12.107], [-2.207, 2.767, -11.956], [-4.831, 7.616, -11.885], [-1.401, 7.28, -11.67], [-4.787, 5.085, -10.205], [-4.791, 8.425, -10.122], [-1.629, 3.346, -10.111], [1.581, 3.285, -10.075], [-7.988, 5.133, -10.041], [-1.575, 5.275, -10.087], [-4.786, 3.121, -10.022], [1.623, 5.174, -9.948], [-6.357, 5.798, -9.256], [-6.396, 7.769, -9.266], [-0.016, 2.645, -9.256], [-3.243, 5.796, -9.208], [0.026, 0.683, -9.146], [0.035, 5.868, -9.129], [-3.266, 7.739, -9.185], [-3.126, 2.622, -9.125], [-6.379, 8.417, -7.38], [-6.368, 5.185, -7.377], [-0.014, 3.235, -7.357], [-6.369, 10.378, -7.326], [-3.199, 5.19, -7.35], [-0.0, 5.182, -7.313], [-3.194, 8.422, -7.355], [-3.187, 3.244, -7.3], [-7.954, 5.829, -6.443], [-7.973, 7.789, -6.459], [-4.791, 5.835, -6.442], [-1.606, 5.837, -6.435], [1.601, 5.831, -6.417], [-4.797, 7.792, -6.442], [-1.583, 2.593, -6.417], [-1.604, 7.789, -6.427], [-1.597, 5.195, -4.594], [-1.592, 3.242, -4.585], [1.596, 5.186, -4.588], [1.594, 3.232, -4.605], [-4.785, 5.196, -4.6], [-4.786, 3.241, -4.591], [-7.967, 5.196, -4.6], [-4.784, 8.432, -4.599], [-3.188, 2.599, -3.682], [0.0, 5.836, -3.682], [0.0, 2.599, -3.682], [0.0, 0.642, -3.682], [-3.188, 7.792, -3.682], [-3.188, 5.836, -3.682], [-6.377, 7.792, -3.682], [-6.377, 5.836, -3.682], [0.0, 5.196, -1.841], [0.0, 3.239, -1.841], [0.0, 0.002, -1.841], [-6.377, 8.433, -1.841], [-3.188, 5.196, -1.841], [-3.188, 3.239, -1.841], [-6.377, 5.196, -1.841], [-3.188, 8.433, -1.841], [-1.594, 2.599, -0.92], [1.594, 5.836, -0.92], [1.594, 2.599, -0.92], [-7.971, 5.836, -0.92], [-4.783, 2.599, -0.92], [-1.594, 5.836, -0.92], [-4.783, 7.792, -0.92], [-4.783, 5.836, -0.92], [1.594, 5.196, 0.92], [1.594, 3.239, 0.92], [-7.971, 5.196, 0.92], [-4.783, 8.433, 0.92], [-1.594, 5.196, 0.92], [-1.594, 3.239, 0.92], [-4.783, 5.196, 0.92], [-4.783, 3.239, 0.92], [0.0, 2.599, 1.841], [0.0, 0.642, 1.841], [-6.377, 7.792, 1.841], [-6.377, 5.836, 1.841], [-3.188, 2.599, 1.841], [0.0, 5.836, 1.841], [-3.188, 7.792, 1.841], [-3.188, 5.836, 1.841], [0.0, 0.002, 3.682], [-6.377, 8.433, 3.682], [-6.377, 5.196, 3.682], [-3.188, 8.433, 3.682], [0.0, 5.196, 3.682], [0.0, 3.239, 3.682], [-3.188, 5.196, 3.682], [-3.188, 3.239, 3.682], [1.591, 2.6, 4.597], [-7.978, 5.84, 4.586], [-4.782, 7.79, 4.59], [-4.784, 5.837, 4.579], [-1.592, 2.596, 4.602], [1.59, 5.835, 4.607], [-4.779, 2.596, 4.597], [-1.585, 5.835, 4.589], [-4.789, 5.202, 6.42], [-1.572, 5.195, 6.43], [-7.988, 5.198, 6.428], [1.587, 5.204, 6.458], [-4.782, 8.435, 6.424], [-4.761, 3.241, 6.437], [1.586, 3.249, 6.437], [-1.582, 3.237, 6.448], [-3.17, 5.84, 7.27], [-6.399, 5.833, 7.301], [-6.377, 7.777, 7.314], [-3.177, 7.787, 7.322], [-0.009, 0.655, 7.362], [-3.174, 2.583, 7.357], [0.007, 2.606, 7.367], [-0.002, 5.824, 7.407], [-3.219, 5.207, 9.11], [-6.365, 5.191, 9.181], [-6.375, 8.454, 9.152], [-3.17, 8.446, 9.164], [-6.394, 10.398, 9.217], [-3.146, 3.249, 9.21], [0.031, 3.261, 9.255], [-0.007, 5.221, 9.306], [-4.778, 5.852, 9.886], [-4.771, 7.699, 9.938], [-7.916, 7.722, 10.021], [-7.965, 5.813, 10.054], [-1.678, 5.871, 10.071], [-1.578, 7.83, 10.06], [-1.569, 2.586, 10.108], [1.597, 5.879, 10.168], [-8.131, 5.54, 11.946], [-2.215, 5.681, 11.945], [2.043, 5.415, 12.01], [-4.861, 8.216, 12.396], [-7.336, 8.215, 12.453], [-4.776, 2.756, 12.509], [-1.127, 3.638, 12.558], [-4.566, 5.713, 12.9], [-2.699, 2.381, 13.775], [0.243, 0.753, 13.9], [-7.696, 7.55, 15.014], [-1.272, 4.187, 15.064], [-4.234, 6.005, 15.192], [-3.153, 8.015, 15.726], [-6.471, 9.515, 15.663], [-0.082, 6.192, 15.534], [-6.374, 6.021, 16.333], [-0.089, 2.618, 16.448], [-3.214, 4.294, 16.447], [-4.49, 9.254, 17.309], [1.77, 5.791, 17.202], [-1.365, 7.499, 17.273], [-5.773, 7.293, 18.257], [0.609, 3.849, 18.313], [-2.541, 5.559, 18.344], [-5.744, 3.794, 18.995], [-8.955, 5.513, 18.856], [-2.617, 2.059, 18.928], [-4.504, 5.828, 19.911], [-7.668, 7.483, 19.824], [-1.334, 4.079, 19.898], [-3.272, 7.817, 20.912], [-6.389, 9.506, 20.795], [-0.048, 6.068, 20.879], [-6.46, 6.044, 21.498], [-0.044, 2.553, 21.373], [-3.243, 4.308, 21.505], [-4.517, 9.294, 22.552], [1.991, 5.804, 22.453], [-1.364, 7.581, 22.552], [-5.889, 7.283, 23.42], [0.681, 3.765, 23.245], [-2.649, 5.535, 23.435], [-5.904, 3.724, 24.186], [-9.045, 5.335, 24.173], [-2.496, 2.104, 23.965]]}}], "notes_on_the_results": {"notes": ["the search could add or remove atoms at the chemical potentials given, as if from a reservoir, and the interface energy includes what that gained; had the two crystals been their only source, with pure elements left over, the same cells would give 1.23 J/m², or less if those elements reacted in turn"]}, "run_times": ["structure search with the learned potential PET-MAD, 2 runs (88 to 186 atoms): 366 to 606 s each on 16 vCPUs (AMD EPYC).", "r²SCAN relaxation in our DFT code, 2 runs (88 to 186 atoms): 118 to 363 s each on 16 vCPUs (Intel Xeon).", "r²SCAN single point in our DFT code (88 atoms): 348 s on 16 vCPUs (Intel Xeon).", "r²SCAN single point in our DFT code (186 atoms): 382 s on 16 vCPUs (AMD EPYC)."]}